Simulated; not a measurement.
{"formula": "TlMnCl3", "space_group": "Pnma", "property": "altermagnetism and spin splitting", "method": {"name": "r²SCAN+U (U = 1.7 eV on Mn)", "program": "dft", "known_error": "Its classing of a given order agreed with a second analysis for all 137 antiferromagnets in our tests, and r²SCAN overstated the largest splitting by 40% in the one metal that we set against photoemission (Yang et al., arXiv:2405.12575)."}, "notes": ["The remaining notes are on the crystal's structure and ground state.", "In our tests on five chlorides and bromides, the gap in r²SCAN with a U was up to 1.5 eV too narrow.", "With spin–orbit coupling a gap in r²SCAN+U is usually too narrow, so it needn't be nearer the real one than the gap without.", "r²SCAN+U can choose the wrong magnetic order, or give one to a crystal that really has none."], "caution": "The crystal's structure or ground state is in some doubt; see the notes after the results.", "values": {"is_altermagnet": true, "largest_spin_moment_within_a_sphere_μB": 4.47, "wave_type": "d", "mean_splitting_in_the_top_1_eV_of_filled_states_eV": 0.017, "mean_splitting_in_the_bottom_1_eV_of_empty_states_eV": 0.014, "largest_splitting_in_those_filled_states_eV": 0.144, "is_clearly_below_other_sorts_of_order": true, "best_other_order_less_best_altermagnet_meV_per_magnetic_atom": 4.7}, "measured": ["Measured on TlMnCl3 (phase not stated): ordered moment 4.7 μB (for Mn, 77 K).", "Measured on TlMnCl3 (phase not stated): ordered moment 4.7 μB (for Mn, 4.2 K, neutron diffraction)."], "structure": {"cell": {"a": 7.092, "b": 10.077, "c": 7.074}, "sites": [["Tl", "4c", 0.0303, 0.25, 0.5052], ["Mn", "4a", 0, 0, 0], ["Cl", "4c", 0.4976, 0.25, 0.4552], ["Cl", "8d", 0.2189, 0.5226, 0.2812]], "relaxed_in": "r²SCAN+U (U = 1.7 eV on Mn)", "starting_structure": "a calculated one from the Materials Project"}, "ground_state": {"method": "r²SCAN+U", "program": "dft", "energy_above_hull_meV_per_atom": 9, "magnetic_order": "antiferromagnetic"}, "notes_on_the_results": {"notes": ["In the calculated order, spins are opposed in all of the Mn–Mn pairs at 5.01 Å and in all at 5.04 Å. The real crystal's pattern can be another.", "It is an altermagnet, of d-wave type. No translation or inversion takes one spin's atoms to the other's, but a twofold screw rotation does. So the two spins' bands are split, with a sign that changes across two surfaces through Γ. Of the orders that were searched, the best that isn't an altermagnet lies 4.7 meV per Mn higher. That compares the best order of each sort on the structure and k-points of the search's rougher runs, and so leaves out what each gains by relaxing. An order that alternates from cell to cell is no altermagnet. For each of the 7 distinct ways to double the cell, the one that is most like this order was also run, with no atom moved from this order's own relaxed structure. The lowest of those, which alternates across the (010) planes, lies 5 meV per Mn higher. The energy that is given for the best other order counts the lowest of the doubled cells too.", "The splittings leave out spin–orbit coupling, and are between each band and the same band of the other spin at its k-point. A mean splitting is over a mesh of 251 k-points that is skewed to keep off the planes where symmetry allows no splitting. The largest splitting found in the top 1 eV of the filled states is 0.14 eV, between −0.42 and −0.27 eV from the valence top, at a point near k = (0.41, 0.28, 0.18). Bands are paired in order of energy, which understates a splitting where they cross. Here k is in the reciprocal axes of the conventional cell.", "The remaining notes are on the crystal's structure and ground state.", "The crystal lies 9 meV per atom above another structure of this formula, one from the Materials Project in space group Pnma too but with its atoms arranged differently."]}, "run_times": {"this_property": ["r²SCAN+U single point with band energies (20 atoms, 72 k-points, bands at 125 k-points, spin-polarised): 29 s on 16 vCPUs (AMD EPYC).", "r²SCAN+U single point, 8 runs (spin-polarised): from 9 s to 27 s (both of those: 40 atoms, 16 k-points) on 16 vCPUs, summing to 2.8 min.", "Together these used 52 vCPU-minutes."]}}